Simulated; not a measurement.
{"formula": "CeAgGe", "space_group": "P6_3mc", "property": "lattice thermal conductivity", "of": {"temperature_K": 300}, "method": {"name": "the phonons' Boltzmann equation with three-phonon, four-phonon and isotope scattering but none by spins, and wave-like tunnelling between branches, on forces from r²SCAN", "program": "The DFT code, phono3py 4.13 and FourPhonon 1.3, with our own scripts for the force constants", "known_error": "In our test of r²SCAN near 300 K on 44 crystals that are bonded in three dimensions, it lay typically 13% above single crystals' measured values and 50% above polycrystals', and one in ten was off by a factor of 2. None of those was a metal or a magnet, or held hydrogen."}, "notes": ["The conductivity is a mean over directions, for the perfect lattice as it is at 0 K, whether or not that survives to this temperature.", "The force constants were fitted to the forces in 62 randomly displaced supercells, without the long-range forces of Born charges, for which the crystal's gap in r²SCAN is too narrow.", "The strongest bonds set the cubic forces' share, which says little of a loosely held atom.", "The carriers' medians are weighted by the heat that each mode carries, and that of the free path needn't be the product of the other two. These medians follow whichever modes still carry the heat, so more scattering can raise them.", "Branches are counted from the lowest at each wavevector.", "The phonons' mesh has 2,025 wavevectors, and a listed mode's share of the heat is that of all its equivalent wavevectors together. The modes nearest Γ also stand for the longer waves that the mesh misses, so their shares, and those of the lowest frequencies, depend on the mesh.", "Tunnelling between branches is in the conductivity, and is left out of the shares of the heat and of the medians.", "The heat capacity and the diffusivity too are the vibrations' alone.", "Wavevectors q are in the reciprocal axes of the conventional cell.", "The remaining notes are on the crystal's structure and ground state.", "r²SCAN leaves the 4f electron of trivalent Ce at the Fermi level, which can make an insulator a metal. A partly filled 4f shell has several states in r²SCAN, and a calculation can end in one that is up to 0.1 eV per atom above the lowest.", "In our tests on intermetallic compounds and pnictides of trivalent Ce, HSE06 closed so narrow a gap in about half, and widened it in most others. So the gap in r²SCAN can be too wide as well as too narrow, and the crystal may be a metal.", "r²SCAN can choose the wrong magnetic order, or give one to a crystal that really has none."], "structure": {"cell": {"a": 4.55, "c": 7.745}, "sites": [["Ce", "2a", 0, 0, 0], ["Ag", "2b", "1/3", "2/3", 0.2291], ["Ge", "2b", "1/3", "2/3", 0.7869]], "relaxed_in": "r²SCAN", "starting_structure": "a measured one from the Crystallography Open Database"}, "values": {"conductivity_W_per_m_K": 2.9, "conductivity_by_axis_W_per_m_K": {"a": 3.0, "b": 3.0, "c": 2.8}, "isotopically_pure_conductivity_W_per_m_K": 3.0, "conductivity_in_100_nm_grains_W_per_m_K": 1.9, "conductivity_by_axis_within_one_100_nm_grain_W_per_m_K": {"a": 2.0, "b": 2.0, "c": 1.9}, "frequency_below_which_heat_is_carried_in_100_nm_grains_cm-1": {"50%": 55, "90%": 108}, "percent_of_heat_by_the_lowest_three_branches_in_100_nm_grains": 60, "lattice_thermal_diffusivity_mm2_per_s": 1.7, "isochoric_heat_capacity_MJ_per_m3_K": 1.74, "heat_carriers": {"median_free_path_nm": 33, "median_speed_km_per_s": 2.2, "median_lifetime_ps": 13, "percent_of_heat_capacity_that_carries_half_the_heat": 0.8}, "frequency_below_which_heat_is_carried_cm-1": {"50%": 41, "90%": 101}, "percent_of_heat_by_frequency_cm-1": {"0 to 20": 19, "20 to 40": 30, "40 to 60": 20, "60 to 80": 13, "80 to 100": 7, "100 to 120": 8, "over 120": 3}, "percent_of_heat_by_branch": {"1": 21, "2": 20, "3": 31, "4": 7, "5": 5, "6": 3, "7 to 18": 13}, "modes_that_carry_the_most_heat": [{"branch": 3, "at": "q = (1/15, 0, 0)", "equivalent_wavevectors": 6, "frequency_cm-1": 25, "speed_km_per_s": 4.3, "lifetime_ps": 62, "percent_of_heat": 6.7}, {"branch": 3, "at": "q = (1/15, 0, 1/9)", "equivalent_wavevectors": 12, "frequency_cm-1": 31, "speed_km_per_s": 4.1, "lifetime_ps": 30, "percent_of_heat": 4.9}, {"branch": 1, "at": "q = (1/15, 0, 1/9)", "equivalent_wavevectors": 12, "frequency_cm-1": 15, "speed_km_per_s": 2.0, "lifetime_ps": 110, "percent_of_heat": 4.4}, {"branch": 3, "at": "q = (0, 0, 1/9)", "equivalent_wavevectors": 2, "frequency_cm-1": 16, "speed_km_per_s": 3.2, "lifetime_ps": 220, "percent_of_heat": 4.0}, {"branch": 1, "at": "q = (1/15, 0, 0)", "equivalent_wavevectors": 6, "frequency_cm-1": 14, "speed_km_per_s": 2.4, "lifetime_ps": 110, "percent_of_heat": 3.8}, {"branch": 2, "at": "q = (1/15, 0, 1/9)", "equivalent_wavevectors": 12, "frequency_cm-1": 18, "speed_km_per_s": 2.4, "lifetime_ps": 50, "percent_of_heat": 2.8}, {"branch": 2, "at": "q = (1/15, 0, 0)", "equivalent_wavevectors": 6, "frequency_cm-1": 14, "speed_km_per_s": 2.4, "lifetime_ps": 64, "percent_of_heat": 2.2}, {"branch": 3, "at": "q = (1/15, 0, 2/9)", "equivalent_wavevectors": 12, "frequency_cm-1": 42, "speed_km_per_s": 3.7, "lifetime_ps": 16, "percent_of_heat": 1.6}], "heat_capacity_weighted_anharmonic_linewidth_percent_of_frequency": 1.7, "cubic_forces_at_classical_thermal_displacements_percent_of_harmonic": 18, "four_phonon_percent_of_heat_carrying_phonons_scattering": 9, "tunnelling_percent_of_conductivity": 3}, "ground_state": {"method": "r²SCAN", "program": "dft", "energy_above_hull_meV_per_atom": 0, "magnetic_order": "antiferromagnetic"}, "notes_on_the_results": {"notes": ["The forces are those of the antiferromagnetic state that was calculated, at 0 K. Its spins then have less symmetry than the crystal, so the fit averages the force constants over their domains, and misses the harmonic forces by 1.6%. Heat that the spins carry is left out, and so is their scattering of phonons. That scattering would lower the lattice's part, above all where the spins are disordered. In our test at 300 K, MnF₂, MnO and MnTe, and NiO and Fe₂O₃ with a U, came out at 0.7 to 1.4 times their measured conductivities, but Cr₂O₃ at 3.4 times.", "The conductivity would be 11% higher without four-phonon scattering, and 1% lower in the relaxation-time approximation.", "Our own correction for the longest sound waves, which phono3py's mesh samples poorly, gives 12% of the conductivity.", "The grains' walls are taken to scatter every phonon. The conductivity in grains includes 0.08 W/(m K) of tunnelling, which was calculated again with the walls' scattering added to the modes' widths. The values by axis within one grain include tunnelling.", "By the fitted force constants, the lowest optical mode at Γ is 78 cm⁻¹, moving the atoms mostly along c, with 96% of its kinetic energy on Ag; and the lowest mode of the waves that double the cell, at M, is 33 cm⁻¹, with 62% of its kinetic energy on Ag and 31% on Ce. Under 40 cm⁻¹ the fit can be off by tens of cm⁻¹, and can hide a weak instability. A mode can be low because its atoms are heavy, so these shares needn't show which atom is held most loosely.", "In its harmonic spectrum, by frozen waves, a mode at Γ or on the zone's boundary is too soft, beside the calculation's noise, to be sure of its frequency or that it's real. Harmonic force constants are symmetric, but those from this crystal's frozen waves depart from that by up to 2.9 eV/Å², where under 0.01 is usual. So the waves' forces are unsound, perhaps because the electrons didn't keep one state as the atoms moved, and they don't show whether the crystal would distort. The same may have spoilt the numbers here."]}, "run_times": {"this_property": ["Drawing of randomly displaced supercells: 1 s on 4 vCPUs (AMD EPYC).", "r²SCAN single point, 66 runs (spin-polarised): from 71 s (36 atoms, 18 k-points) to 12 min (60 atoms, 24 k-points) on 16 vCPUs (AMD EPYC), summing to 3.5 h.", "phono3py and FourPhonon, phonon Boltzmann transport with three-phonon scattering and randomly sampled four-phonon processes, after a fit of force constants to given forces (6 atoms, 2,025 three-phonon q-points): 2.6 min on 16 vCPUs (AMD EPYC).", "Together these used 56 vCPU-hours."]}}